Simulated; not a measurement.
{"formula": "BaSrInSn", "space_group": "Amm2", "property": "plasma frequency and Fermi velocity", "method": {"name": "r²SCAN", "program": "The DFT code and BoltzTraP2 26.3.1", "known_error": "In our tests on 28 metals, its plasma frequencies missed the measured ones by 13% in the median and were mostly too high, most of all in the magnets Fe and FeSn, at 1.7 and 2.6 times the measured."}, "notes": ["BoltzTraP2 interpolated the bands from 591 irreducible k-points. The sums over the Fermi surface are at 300 K, without spin–orbit coupling. The plasma frequency is Drude's, unscreened. All electrons are taken to have one mean free path λ, which isn't calculated. Correlations that make electrons heavier are left out."], "values": {"plasma_frequency_eV": 1.86, "rms_fermi_velocity_1e5_m_per_s": 3.44, "resistivity_times_mean_free_path_1e-16_ohm_m2": 50.9, "lowest_plasma_frequency_eV": 0.61, "highest_plasma_frequency_eV": 2.87, "resistivity_times_mean_free_path_along_best_axis_1e-16_ohm_m2": 22.8, "resistivity_times_mean_free_path_along_worst_axis_1e-16_ohm_m2": 386}, "structure": {"cell": {"a": 4.743, "b": 5.057, "c": 12.803}, "sites": [["Ba", "2a", 0, 0, 0], ["Sr", "2b", 0.5, 0, 0.2776], ["In", "2b", 0.5, 0, 0.5762], ["Sn", "2a", 0, 0, 0.7171]], "relaxed_in": "r²SCAN", "starting_structure": "a calculated one from the Alexandria database"}, "ground_state": {"method": "r²SCAN", "program": "dft", "energy_above_hull_meV_per_atom": 33, "magnetic_order": "none"}, "notes_on_the_results": {"notes": ["The plasma frequency is 2.87 eV along b, 1.33 along a and 0.61 along c, with a root mean square of 1.86. On their own k-mesh, these sums have 0.43 states per eV and atom at the Fermi level.", "The resistivity times λ is 22.8 × 10⁻¹⁶ Ω m² along b, 80.2 along a and 386 along c, with a harmonic mean of 50.9."]}, "run_times": {"this_property": ["r²SCAN single point with band energies, 4 runs (4 atoms, 270 k-points): from 18 s (bands at 92 k-points) to 23 s (bands at 320 k-points) on 4 vCPUs (AMD EPYC), summing to 83 s.", "r²SCAN single point with band energies (4 atoms, 270 k-points, bands at 591 k-points): 11 s on 16 vCPUs (AMD EPYC).", "BoltzTraP2, band interpolation and Boltzmann transport, 3 runs (4 atoms, 3 bands): from 3 s (92 irreducible k-points) to 5 s (591 irreducible k-points) on 4 vCPUs (AMD EPYC), summing to 12 s.", "Together these used 9.3 vCPU-minutes."]}}